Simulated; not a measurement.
{"formula": "BaNb2V2O11", "space_group": "R-3m", "property": "effective masses", "method": {"name": "r²SCAN without spin–orbit coupling or phonons, as the bare bands' conductivity masses, averaged over each edge's carriers at 300 K", "program": "The DFT code and BoltzTraP2 26.3.1", "known_error": "In our tests against HSE06 with spin–orbit coupling, r²SCAN's mean masses were 8% off for the electrons of 12 semiconductors and 13% off for the holes of nine, which were mostly too light."}, "notes": ["A carrier's mass is the harmonic mean over directions.", "The distance to the next band is the least at one k-point, among the states within 0.1 eV of the edge.", "Values are capped at 50 mₑ. A heavier mass is only rough, and the interpolation's noise can make it far too light.", "Coordinates of k are in the reciprocal axes of the conventional cell.", "The remaining notes are on the crystal's structure and ground state.", "In our tests on thirteen oxides of pentavalent V, the gap in r²SCAN was from 13% narrower than the measured one to 30% wider, and more often wider."], "structure": {"cell": {"a": 5.556, "c": 28.254}, "sites": [["Ba", "3a", 0, 0, 0], ["Nb", "6c", 0, 0, 0.1306], ["V", "6c", 0, 0, 0.3982], ["O", "6c", 0, 0, 0.3401], ["O", "9d", 0.5, 0, 0.5], ["O", "18h", 0.1616, 0.8384, 0.0831]], "relaxed_in": "r²SCAN", "starting_structure": "a calculated one from the Materials Project"}, "values": {"electron_mass_mₑ": 1.2, "electron_masses_by_direction_mₑ": {"in the ab plane": 0.87, "along c": 3.2}, "electron_density_of_states_mass_mₑ": 1.9, "effective_density_of_conduction_states_at_300_K_per_cm3": 6.5e+19, "conduction_bottom_at": "Γ", "distance_to_the_next_conduction_band_eV": 0.0, "hole_mass_mₑ": 2.3, "hole_masses_by_direction_mₑ": {"in the ab plane": 1.5, "along c": "over 50"}, "hole_density_of_states_mass_mₑ": 3.4, "effective_density_of_valence_states_at_300_K_per_cm3": 1.6e+20, "valence_top_at": "zone-boundary point k = (0, 0, 1.5)", "distance_to_the_next_valence_band_eV": 0.08}, "ground_state": {"method": "r²SCAN", "program": "dft", "energy_above_hull_meV_per_atom": 0, "magnetic_order": "none"}, "notes_on_the_results": {"notes": ["Two bands meet at the conduction bottom.", "The valence band comes within 0.02 eV of its top at Γ too.", "Holes, whose edge lies at the zone-boundary point k = (0, 0, 1.5): 1.52 mₑ in the ab plane and 120 along c, with a harmonic mean of 2.26. Their band comes within 0.02 eV of that edge at Γ, where the gap counts as direct. Their density-of-states mass, with all bands and valleys, is 3.40 mₑ. At the edge's own wavevector, the next band lies 0.22 eV lower. Among the states within 0.1 eV of the edge, that vertical distance falls to about 0.08 eV."]}, "run_times": {"this_property": ["r²SCAN single point with band energies (16 atoms, 32 k-points, bands at 35 k-points): 7 s on 4 vCPUs (AMD EPYC).", "r²SCAN single point with band energies, 4 runs (16 atoms, 32 k-points): from 7 s (bands at 121 k-points) to 17 s (bands at 320 k-points) on 16 vCPUs (AMD EPYC), summing to 45 s.", "BoltzTraP2, band interpolation and Boltzmann transport (16 atoms, 7 bands, 316 irreducible k-points): 5 s on 4 vCPUs (Intel Xeon).", "Together these used 13 vCPU-minutes."]}}